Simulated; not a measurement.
{"molecule": "AuH", "what": "How gold monohydride ionises, takes up an electron and breaks into ions, in the gas", "formula": "HAu", "about": "Each species is calculated as one molecule in vacuum, in its lowest form found. Molecules are chosen to fill series, and some have never been made.", "series": ["The ions of MH, in the gas", "The ions of AuX, in the gas", "Ions by the loss of H from MH, in the gas", "Ions by the loss of X from AuX, in the gas"], "method": {"program": "PySCF 2.15.1, with density fitting. Our own code converges most of its orbitals, by direct minimisation, moves the atoms, and does some of its sums in a faster order.", "structures": "Relaxed in ωB97X-D3(BJ) and def2-TZVP (def2-SVP on C and H past 12 atoms), with core potentials beyond Kr, and with diffuse s and p functions for an anion. Differences of its forces gave the harmonic vibrations. Hirshfeld's charges and spins rest on spherical, spin-restricted Hartree–Fock atoms in their ground configurations, with fractional fillings.", "search": "A neutral's shapes, conformers and spins were searched with the learned potential OrbMol-v2, and then with DFT. Each ion was relaxed in its likely spins, first in def2-SVP, from the neutral's structure, from forms that the potential proposed and, with up to 8 atoms, from stretched and bent ones. It's the lowest form that any start reached, even if its bonds changed. Other isomers weren't searched for, and may lie lower.", "energies": "Differences of single points on those structures, with all electrons and scalar relativity (X2C), in x2c-TZVPPall with diffuse s, p and d functions (on H, x2c-TZVPall with a diffuse s). Each electronic state is the lowest found in ωB97X-D3(BJ), and the other methods start from it. Open shells are unrestricted, and so is a singlet where that was found to lower it. The main method is ωB97M-V, whose VV10 term is added after convergence, and B2GP-PLYP is a double hybrid. Each species has the spin that is lowest in ωB97M-V, unless all three other functionals put another lower. PBE0, and r²SCAN more so, tend to spread a hole or an extra electron too widely, which makes such ions too stable. An anion counts only if it holds its electron, in ωB97M-V and at its own structure, since the energy of one that doesn't depends on the basis.", "CCSD(T)": "On BHandHLYP's determinant of the same state, in x2c-QZVPPall with diffuse s to f functions (on H, x2c-TZVPPall with diffuse s and p). The empty orbitals are cut to the natural ones with fillings over about 10⁻⁴, and MP2 adds the rest. The valence is correlated, with the outer core of groups 1 to 12 and the filled d shell of groups 13 and 14. It isn't extrapolated to a complete basis.", "shared_terms": "Every method's value includes the same spin–orbit shift, from two-component X2C with Boettger's screening, in a split-valence basis, with 30% exact and 70% non-collinear Slater exchange, whose spin part is scaled where a transition metal's spin would otherwise change. In tests that scaling itself lowered a state by up to 0.14 eV (2% of an ionisation energy), and which states had it isn't recorded. The shift can also miss much of a degenerate level's lowering, which matters most in small radicals of heavy metals. Adiabatic values and thresholds are for 0 K, with the same unscaled zero-point energies. Vertical ones have none. An affinity is positive where the anion lies below the neutral."}, "checks_against_measurements": ["On 24 measured vertical ionisation energies of transition metals' compounds (d⁰ and d¹⁰ halides and oxides, metallocenes and two carbonyls), ωB97M-V is off by a mean of 0.22 eV (2.3%), which passes the limit of 5% that was set beforehand, as do its trends. It had no case like this one, so this counts as unchecked.", "On 23 measured adiabatic ionisation energies of transition metals' compounds (small oxides, carbonyls, Cp compounds and three monofluorides), ωB97M-V is off by a mean of 0.22 eV (2.9%), which passes the limit of 5% that was set beforehand, as do its trends. It had no case like this one, so this counts as unchecked.", "On 36 measured adiabatic electron affinities of transition metals' compounds (mostly oxides and carbonyls, with only two halides), ωB97M-V is off by a mean of 0.20 eV (9.8%), which passes the limit of 12% that was set beforehand, as do its trends. It had no case like this one, so this counts as unchecked.", "On 14 measured vertical detachment energies (two thirds of them of metal halides' closed-shell anions), ωB97M-V is off by a mean of 0.13 eV (2.7%), but that is too few to judge. It gave no value for 1 more. Its mean signed error is -2.0%, and its largest is 0.22 eV. Its differences between related molecules are 17% off, and 5 of the 5 that are clearly not zero have the right sign. The other methods' mean errors are PBE0-D3(BJ) 11.1% on 14, r²SCAN-D4 15.0% on 14, B2GP-PLYP-D3(BJ) 5.4% on 14, CCSD(T) 1.2% on 14.", "On 16 measured thresholds of dissociative ionisation (of halomethanes, three hydrides and three carbonyls), ωB97M-V is off by a mean of 0.25 eV (2.1%), which passes the limit of 3% that was set beforehand, as do its trends. It had no case like this one, so this counts as unchecked.", "Vertical affinities and the other thresholds have no check of their own."], "check_of_the_search": "120 of these molecules, of up to 25 atoms, were drawn at random and calculated again from other starts, with twice the search. Of 63 main-group ones, 59 kept their ionisation energies and adiabatic affinity within 0.05 eV (about 0.5% of an ionisation energy), and in 1 a value changed by over 0.2 eV or only one search found the ion. Of 57 with a transition metal, 54 kept their ionisation energies and adiabatic affinity within 0.05 eV (about 0.5% of an ionisation energy), and in none a value changed by over 0.2 eV or only one search found the ion.", "check_in_a_second_code": "Psi4 1.11 repeated ωB97M-V's single points for 56 small molecules drawn at random, from its own first guess and with no search for the electronic state. Of 99 adiabatic ionisation energies and affinities, 88 agree within 0.02 eV (about 0.2% of an ionisation energy, or 1% of an affinity), and 9 differ by over 0.1 eV. In 8 of those Psi4's total energies are the higher, as they would be if it stopped in a higher state. The median difference is 0.3 meV. ", "doubts": ["Some of these results are doubtful; see the notes after them."], "ionisation": {"vertical_ionisation_energy": {"eV": {"ωB97M-V": 9.93, "PBE0-D3(BJ)": 10.07, "r²SCAN-D4": 10.23, "B2GP-PLYP-D3(BJ)": 10.15, "CCSD(T)": 10.17}, "agreement": "They agree on its sign, and span 0.30 eV (3% of ωB97M-V's).", "of_which_eV": {"spin–orbit": -0.05}}, "adiabatic_ionisation_energy": {"eV": {"ωB97M-V": 9.93, "PBE0-D3(BJ)": 10.07, "r²SCAN-D4": 10.23, "B2GP-PLYP-D3(BJ)": 10.15, "CCSD(T)": 10.17}, "agreement": "They agree on its sign, and span 0.30 eV (3% of ωB97M-V's).", "of_which_eV": {"zero-point": 0.0, "spin–orbit": -0.05}}, "the_ion's_relaxation_from_the_neutral's_structure_in_ωB97M-V_eV": 0.0, "the_orbital_that_is_emptied_in_ωB97M-V": {"percent_on": {"Au 6s": 50, "Au 5d": 30, "H 1s": 18}, "rms_radius_Å": 1.4, "without_that_electron_it_is_a": "doublet"}}, "attachment": {"vertical_electron_affinity": {"eV": {"ωB97M-V": 0.6, "PBE0-D3(BJ)": 0.7, "r²SCAN-D4": 0.79, "B2GP-PLYP-D3(BJ)": 0.64, "CCSD(T)": 0.64}, "agreement": "They agree on its sign, and span 0.19 eV (32% of ωB97M-V's).", "of_which_eV": {"spin–orbit": 0.03}}, "adiabatic_electron_affinity": {"eV": {"ωB97M-V": 0.67, "PBE0-D3(BJ)": 0.76, "r²SCAN-D4": 0.84, "B2GP-PLYP-D3(BJ)": 0.68, "CCSD(T)": 0.7}, "agreement": "They agree on its sign, and span 0.17 eV (25% of ωB97M-V's).", "of_which_eV": {"zero-point": 0.03, "spin–orbit": 0.01}}, "anion's_vertical_detachment_energy": {"eV": {"ωB97M-V": 0.73, "PBE0-D3(BJ)": 0.83, "r²SCAN-D4": 0.94, "B2GP-PLYP-D3(BJ)": 0.78, "CCSD(T)": 0.79}, "agreement": "They agree on its sign, and span 0.21 eV (29% of ωB97M-V's).", "of_which_eV": {"spin–orbit": 0.03}}, "the_ion's_relaxation_from_the_neutral's_structure_in_ωB97M-V_eV": -0.06, "the_extra_electron's_orbital_in_the_relaxed_anion_in_ωB97M-V": {"percent_on": {"Au 6s": 35, "H 1s": 29, "Au 5d": 6, "beyond the free atoms' filled and partly filled shells": 30}, "rms_radius_Å": 2.5, "without_that_electron_it_is_a": "singlet"}}, "breaking": {"a_threshold_is": "The least energy that an electron has to bring, for two parts at rest in their lowest forms. An ion can appear later than that, since no barrier or rate of breaking is calculated, and attachment happens only at the molecule's resonances, which aren't calculated either. A negative threshold means that the step gives out energy. To break a bond into neutrals or an ion pair, an electron usually has to excite the molecule first, which can take several eV more than the energy given. Only the breaks that are listed were calculated, and another, such as one within a ligand or the loss of H2 or HX, may need less.", "breaks": [{"parts": [{"species": "Au", "name": "gold atom", "spins": {"Au": "doublet", "Au⁺": "singlet", "Au⁻": "singlet"}, "in_ωB97M-V_eV": {"adiabatic ionisation energy": 8.91, "adiabatic electron affinity": 1.87}}, {"species": "H", "name": "hydrogen atom", "spins": {"H": "doublet", "H⁺": "singlet", "H⁻": "singlet"}, "in_ωB97M-V_eV": {"adiabatic ionisation energy": 13.45, "adiabatic electron affinity": 0.76}}], "thresholds": [{"bond dissociation energy at 0 K": "AuH → Au + H", "eV": {"ωB97M-V": 2.95, "PBE0-D3(BJ)": 2.94, "r²SCAN-D4": 3.23, "B2GP-PLYP-D3(BJ)": 2.95, "CCSD(T)": 3.1}, "agreement": "They agree on its sign, and span 0.29 eV (10% of ωB97M-V's).", "of_which_eV": {"zero-point": -0.14, "spin–orbit": 0.07}}, {"dissociative ionisation": "e⁻ + AuH → Au⁺ + H + 2 e⁻", "eV": {"ωB97M-V": 11.86, "PBE0-D3(BJ)": 12.22, "r²SCAN-D4": 12.82, "B2GP-PLYP-D3(BJ)": 12.18, "CCSD(T)": 12.26}, "agreement": "They agree on its sign, and span 0.96 eV (8% of ωB97M-V's).", "of_which_eV": {"zero-point": -0.14, "spin–orbit": 0.09}, "dissociation_energy_of_AuH⁺_into_these_in_ωB97M-V_eV": 1.93}, {"dissociative ionisation": "e⁻ + AuH → Au + H⁺ + 2 e⁻", "eV": {"ωB97M-V": 16.4, "PBE0-D3(BJ)": 16.58, "r²SCAN-D4": 16.83, "B2GP-PLYP-D3(BJ)": 16.53, "CCSD(T)": 16.7}, "agreement": "They agree on its sign, and span 0.43 eV (3% of ωB97M-V's).", "of_which_eV": {"zero-point": -0.14, "spin–orbit": 0.07}, "dissociation_energy_of_AuH⁺_into_these_in_ωB97M-V_eV": 6.47}, {"dissociative attachment": "e⁻ + AuH → Au⁻ + H", "eV": {"ωB97M-V": 1.08, "PBE0-D3(BJ)": 0.89, "r²SCAN-D4": 0.96, "B2GP-PLYP-D3(BJ)": 0.81, "CCSD(T)": 0.82}, "agreement": "They agree on its sign, and span 0.27 eV (25% of ωB97M-V's).", "of_which_eV": {"zero-point": -0.14, "spin–orbit": 0.04}, "dissociation_energy_of_AuH⁻_into_these_in_ωB97M-V_eV": 1.75}, {"dissociative attachment": "e⁻ + AuH → Au + H⁻", "eV": {"ωB97M-V": 2.19, "PBE0-D3(BJ)": 2.36, "r²SCAN-D4": 2.55, "B2GP-PLYP-D3(BJ)": 2.44, "CCSD(T)": 2.38}, "agreement": "They agree on its sign, and span 0.36 eV (16% of ωB97M-V's).", "of_which_eV": {"zero-point": -0.14, "spin–orbit": 0.07}, "dissociation_energy_of_AuH⁻_into_these_in_ωB97M-V_eV": 2.86}, {"ion pair": "e⁻ + AuH → Au⁺ + H⁻ + e⁻", "eV": {"ωB97M-V": 11.1, "PBE0-D3(BJ)": 11.64, "r²SCAN-D4": 12.14, "B2GP-PLYP-D3(BJ)": 11.68, "CCSD(T)": 11.54}, "agreement": "They agree on its sign, and span 1.04 eV (9% of ωB97M-V's).", "of_which_eV": {"zero-point": -0.14, "spin–orbit": 0.09}}]}], "notes": ["In ωB97M-V the lowest dissociative ionisation here is e⁻ + AuH → Au⁺ + H + 2 e⁻, at 11.86 eV. It's the lowest in the other methods too.", "In ωB97M-V the lowest dissociative attachment here is e⁻ + AuH → Au⁻ + H, at 1.08 eV. It's the lowest in the other methods too."]}, "structures": [{"species": "AuH", "spin": "singlet", "spins_relaxed": ["singlet", "triplet"], "starts_relaxed": {"by the learned potential": 14, "by DFT": 6}, "in_ωB97X-D3(BJ)": {"parts": [{"part": "Au", "count": 1, "Hirshfeld_charge_e": 0.05}, {"part": "H", "count": 1, "distances_Å": {"Au–H": 1.546}, "Hirshfeld_charge_e": -0.05}], "zero_point_energy_eV": 0.139, "harmonic_wavenumbers_cm⁻¹": "2236", "atoms_Å": "Au 0.000 0.000 0.000; H 0.319 0.629 1.376"}}, {"species": "AuH⁺", "spin": "doublet", "⟨S²⟩_in_ωB97M-V": 0.75, "starts_relaxed": {"by DFT": 4}, "in_ωB97X-D3(BJ)": {"parts": [{"part": "Au", "count": 1, "Hirshfeld_charge_e": 0.89, "Hirshfeld_spin": 0.83}, {"part": "H", "count": 1, "distances_Å": {"Au–H": 1.538}, "Hirshfeld_charge_e": 0.12, "Hirshfeld_spin": 0.17}], "zero_point_energy_eV": 0.138, "harmonic_wavenumbers_cm⁻¹": "2234", "atoms_Å": "Au 0.000 0.000 0.000; H 0.289 0.661 1.359"}}, {"species": "AuH⁻", "spin": "doublet", "⟨S²⟩_in_ωB97M-V": 0.76, "starts_relaxed": {"by DFT": 4}, "in_ωB97X-D3(BJ)": {"parts": [{"part": "Au", "count": 1, "Hirshfeld_charge_e": -0.76, "Hirshfeld_spin": 0.83}, {"part": "H", "count": 1, "distances_Å": {"Au–H": 1.643}, "Hirshfeld_charge_e": -0.24, "Hirshfeld_spin": 0.17}], "zero_point_energy_eV": 0.108, "harmonic_wavenumbers_cm⁻¹": "1734", "atoms_Å": "Au 0.000 0.000 0.000; H 0.309 0.706 1.451"}}], "notes_on_the_results": {"doubts": ["ωB97M-V is 0.45 eV from CCSD(T) for e⁻ + AuH → Au⁺ + H⁻ + e⁻ (and over 0.35 eV for 1 more threshold), so the main value is unsure."]}, "run_times": ["search over shapes, conformers and spins, with the learned potential OrbMol-v2 (2 atoms): 18 s on 4 vCPUs (Intel Xeon).", "ωB97X-D3(BJ) relaxations of a neutral species, with its vibrations, and its single points in four functionals and with spin–orbit coupling, and its ions at that structure, its Hartree–Fock orbitals and its dipole in small fields, in PySCF, 3 runs (1 to 2 atoms): 6 to 118 s each on 4 vCPUs (AMD EPYC).", "CCSD(T) in a quadruple-zeta basis, in PySCF, 9 runs (1 to 2 atoms): 4 to 94 s each on 4 vCPUs (AMD EPYC).", "ωB97X-D3(BJ) relaxations of a cation, with its vibrations, and its single points in four functionals and with spin–orbit coupling, in PySCF, 3 runs (1 to 2 atoms): 4 to 78 s each on 4 vCPUs (AMD EPYC).", "ωB97X-D3(BJ) relaxations of an anion, with its vibrations, and its single points in four functionals and with spin–orbit coupling, in PySCF, 3 runs (1 to 2 atoms): 4 to 75 s each on 4 vCPUs (AMD EPYC)."]}